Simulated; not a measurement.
{"formula": "TiN", "space_group": "Fm-3m", "property": "sound speeds, the Debye temperature, and rough estimates of the thermal conductivity", "method": {"name": "Christoffel's equation for sound, starting from the crystal as relaxed in RPBE", "program": "dft", "run_in": "RPBE", "by_quantity": ["Debye temperature, longitudinal speed of sound, transverse speed of sound: RPBE, from the elastic constants"], "in_general": "The elastic constants, from strained cells in the ground state's own method, give the speeds and the Debye temperature. Cahill's model gives the conductivity of a glass, and Slack's formula a rough one for the crystal, with no scattering calculated and the anharmonicity guessed from Poisson's ratio. In our test on 51 measured crystals, with r²SCAN's elastic constants, Slack's was typically off by a factor of 2.6, either way. The ground state's own program gives the stresses. Our own scripts fit the elastic constants to them, and apply the published formulas."}, "structure": {"cell": {"a": 4.274}, "sites": [["Ti", "4a", 0, 0, 0], ["N", "4b", 0.5, 0.5, 0.5]], "relaxed_in": "RPBE", "starting_structure": "a measured one from the Crystallography Open Database"}, "values": {"longitudinal_sound_speed_of_a_polycrystal_in_km/s": 9.75, "shear_sound_speed_of_a_polycrystal_in_km/s": 5.82, "Debye_mean_of_the_sound_speeds_in_km/s": 6.43, "highest_sound_speed_in_any_direction_in_km/s": 10.16, "lowest_sound_speed_in_any_direction_in_km/s": 5.51, "acoustic_impedance_of_a_polycrystal_in_MRayl": 51.3, "Debye_temperature_from_the_elastic_constants_in_K": 896, "least_lattice_thermal_conductivity_at_300_K_by_Cahill's_model_in_W/(m_K)": 1.67, "lattice_thermal_conductivity_at_300_K_by_Slack's_formula_in_W/(m_K)": null}, "notes_on_the_results": {"notes": ["Sound, from the elastic constants by the DFT code's RPBE: in a polycrystal 9.75 km/s lengthwise and 5.82 in shear, from a bulk modulus of 263 GPa, a shear modulus of 178 GPa and a density of 5.26 g/cm³. Its acoustic impedance is 51.3 MRayl.", "The three waves' speeds in km/s are 10.16, 5.51 and 5.51 along a. Over all directions they range from 5.51 to 10.16.", "Debye temperature: 896 K, from a mean speed of 6.43 km/s, which is over the single crystal's directions and weights the slowest waves most.", "Cahill's model gives 1.67 W/(m K) at 300 K for the conductivity that its lattice would have as a glass, which is roughly the least that it could have.", "In RPBE it is a metal, whose electrons carry and scatter heat, so Slack's estimate is left out."]}, "run_times": {"this_calculation": ["RPBE relaxation in a fixed cell for the elastic constants, 2 runs (2 atoms, 27×27×27 k-mesh, 1 step): 3 to 9 s each on 16 vCPUs (Intel Xeon)."]}}